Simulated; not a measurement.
{"formula": "Sr3Ce2PuN6", "space_group": "C2/m", "property": "magnetic ground state among collinear orders", "method": {"name": "r²SCAN", "program": "dft", "known_error": "On compounds of Ce, Yb and the actinides in our tests, it told rightly whether a magnet has a net moment or is an antiferromagnet in 29 of 41, and gave moments to 30 of 43 that have no magnetic order."}, "notes": ["The moments are spins alone, and a site's is that within a sphere whose radius is about 0.4 of its atom's shortest bond.", "A label such as N1 counts that element's sites, in the structure's order.", "The values with spin–orbit coupling rest on a further run, with no atom moved and the spins started along c. All the others leave it out. A small change in an actinide's spin doesn't show that the coupling matters little.", "A partly filled 5f shell has several states in r²SCAN, and a calculation can end in one that is up to 0.1 eV per atom above the lowest, with another gap and another ranking of the magnetic orders.", "The moments on plutonium are the spins alone, without the orbital moment, which opposes the spin and is usually as large or larger. The real moments on plutonium, and their order, may be quite different, or they may vanish.", "r²SCAN puts the filled 5f levels of plutonium too high and the empty ones too low, so the real gap may be much wider than r²SCAN's."], "caution": "Some of these results are doubtful; see the notes after them.", "structure": {"cell": {"a": 6.26, "b": 10.864, "c": 6.328, "beta": 109.08}, "sites": [["Sr", "2a", 0, 0, 0], ["Sr", "4g", 0, 0.3333, 0], ["Ce", "4h", 0, 0.1679, 0.5], ["Pu", "2d", 0, 0.5, 0.5], ["N", "4i", 0.2446, 0, 0.7035], ["N", "8j", 0.2346, 0.3348, 0.7075]], "relaxed_in": "r²SCAN", "starting_structure": "a calculated one from the Alexandria database"}, "values": {"magnetic_order": "ferromagnetic", "kind_of_order_is_decided_in_this_method": false, "net_moment_μB_per_formula_unit": 4.0, "magnetisation_T": 0.23, "site_moments_μB": {"Ce": 0.08, "Pu": 3.65, "N1": -0.07, "N2": -0.05}, "with_spin_orbit": {"sizes_of_spin_moments_μB": {"Pu": 3.44}, "net_spin_moment_μB_per_formula_unit": 3.83}, "without_it_on_the_same_k_points": {"sizes_of_spin_moments_μB": {"Pu": 3.65}, "net_spin_moment_μB_per_formula_unit": 4.0}, "list_of_orders": [{"order": "parallel spins", "energy_meV_per_magnetic_atom": 0}, {"order": "spins opposed in none of the Pu–Pu pairs at 6.27 Å, all at 6.33 Å and all at 7.30 Å", "energy_meV_per_magnetic_atom": 0.2}, {"order": "spins opposed in 2/3 of the Pu–Pu pairs at 6.27 Å, all at 6.33 Å and all at 7.30 Å", "energy_meV_per_magnetic_atom": 1.2}, {"order": "spins opposed in 2/3 of the Pu–Pu pairs at 6.27 Å, none at 6.33 Å and none at 7.30 Å", "energy_meV_per_magnetic_atom": 1.5}]}, "ground_state": {"method": "r²SCAN", "program": "dft", "energy_above_hull_meV_per_atom": 7}, "notes_on_the_results": {"notes": ["By their coarse meshes of k-points, the list's energies can be several meV off.", "The magnetic order is undecided, since the lowest states are too close to rank with confidence. One of them has opposed spins and no net moment, and the values are for another.", "This is the lowest state found from six collinear starts. The list's distances and energies, per Pu, are from rougher runs with fewer k-points, on the structure relaxed from parallel spins. With the full k-points, and relaxed only where that promised a gain, the best other state lies 0.3 meV per Pu higher. The gap depends on the order: in r²SCAN and on the same k-points, another state, with opposed spins and no net moment, has a gap that is 0.10 eV wider. In the rougher runs, an opposed order at +2.2 meV per Pu has a gap in r²SCAN that is 0.20 eV wider than parallel spins'. The list leaves out further states, from +1.9 up."]}}